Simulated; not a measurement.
{"layers_of": "CH2CHCH2", "formula": "C3H5", "series": "Only the coverage changes.", "face": "CoSi₂(111)", "about": "Part of a network of reactions for the thermal atomic layer deposition of CoSi2 on itself. The slab was cut from the crystal at rev-vdW-DF2's lattice (a = 5.349 Å), and is 10.7 Å thick, with its lowest 50% of atoms held and Si outermost. In rev-vdW-DF2 it had the lowest surface energy of 18 endings of 9 low-index faces that aren't polar, each in its smallest cell, at chemical potentials midway between those of the film's equilibria with its two neighbouring solids. In rev-vdW-DF2's tests of this slab with Cl, CO and an adatom, a finer k-mesh than the energies' moved an energy of adsorption by up to 0.02 eV (1.6%), a wider cell (where the site was the same) by 0.01 eV (1.2%), and more held layers by 0.09 eV (7.5%), where the percentages are of those energies' mean size.", "method": "Plane-wave PAW DFT in our DFT code. rev-vdW-DF2 made the structures and vibrations, from starts that learned potentials proposed, and r²SCAN+rVV10, optB88-vdW and RPBE are single points on those structures. optB88-vdW is close kin to rev-vdW-DF2, so their agreement shows little. RPBE has no dispersion, so it binds large fragments too weakly, to the slab and to each other. A star marks what is adsorbed. Energies are electronic, with no zero-point energy unless they say so. PET-MAD ran with D3 dispersion. The slab is Co36Si72, with its lowest 54 atoms held, in a cell of 1.12 nm² by 30 Å, with a dipole correction. Its k-mesh is 2×2 shifted for structures and 3×3 shifted for energies, which are extrapolated from a Gaussian smearing of 0.2 eV. Each energy had a search for lower electronic states. rev-vdW-DF2's also tested for a magnet, and the other methods have spin only where it found one. Each layer is the lowest that was found with every copy whole and touching the slab, and with no atom of the slab over about 1.8 Å from its site. It has to repeat with the cell, so an order that doesn't fit is missed. Copies may not come within bonding distance, of about 1.25 single bonds, except by metal, Si or B atoms, or as bare P. Nothing here tests a layer against breaking up, or against a compound of the film.", "known_errors": ["Against 9 binding energies of H, O and small molecules on Ru, Rh and Ir, derived from measurements, the mean absolute error was 0.33 eV (29% of the mean size) in rev-vdW-DF2, 0.49 (43%) in r²SCAN+rVV10, 0.33 (29%) in optB88-vdW and 0.29 (25%) in RPBE. In rev-vdW-DF2, all of them were too strong. RPBE's error is mostly that of NH₃ and two alkanes, which it binds too weakly or not at all. In rev-vdW-DF2, 7 differences between them of over 0.2 eV (0.61 on average) were 25% off, and 100% had the right sign. So rev-vdW-DF2 missed our pass mark (0.2 eV and 25%, with differences under 50% off and 85% right in sign). Trends between faces are barely tested. No measured case had a halogen, a precursor or a large ligand, or was on Mo or a compound.", "Against the 7 densest layers seen in vacuum on Ru and Rh, the mean absolute error was 0.10 of a layer (17% of the mean size) in rev-vdW-DF2, 0.14 (23%) in r²SCAN+rVV10, 0.10 (17%) in optB88-vdW and 0.08 (14%) in RPBE. Ours end where one more molecule binds by under 30 kT, partly at assumed temperatures, and Cl's and Br's were 56% and 31% too dense in rev-vdW-DF2, though slow sticking may limit the measured ones. Against 2 measured falls of binding with coverage on Ru, the mean absolute error was 0.18 eV (41% of the mean size) in rev-vdW-DF2, 0.15 (34%) in r²SCAN+rVV10, 0.18 (40%) in optB88-vdW and 0.07 (16%) in RPBE. So rev-vdW-DF2 met our pass mark (20% in the layers, and 0.2 eV and 50% in the falls). No measured case was of a large ligand, or on Mo or a compound.", "For 42 random fragments and faces, a search twice as long from another seed differed by 0.010 eV a copy on average over 216 counts (4% of their mean change with coverage), and 0.24 at worst, where no atom of the slab had moved by over 0.8 Å. Where one had, it was 0.037 eV a copy on average over 69 counts (11% of their mean change with coverage), and 0.23 at worst.", "In 54 random cases with no spin in the narrower cells, VASP's r²SCAN+rVV10 gave the changes in a copy's mean energy with coverage within 0.011 eV of this program's on average (2.4% of their mean size), and 0.05 eV at worst."], "search": "At each count the learned potential PET-MAD began 48 to 128 relaxations, of ordered and random arrangements and of changes to the lowest. Another learned potential also ranked the lowest, with short anneals. DFT relaxed up to 4 of each count, and a lower one may exist.", "reaction": "3 CH4(g) → CH2CHCH2* + 3.5 H2(g)", "how_to_read": "A further copy's energy is the mean for those added since the row before. Structures have z from the clean slab's highest atom, and leave out H. Distances between copies leave out H.", "clean_face_in_rev-vdW-DF2": {"sides_Å": [[11.35, 0.0], [-5.67, 9.83]], "repeats_of_its_smallest_cell": 9, "work_function_eV": 5.15, "highest_atoms_Å": "Si 0.03 2.17 -1.44; Si -1.86 5.44 -1.44; Si -3.75 8.72 -1.44; Si 3.81 2.17 -1.44; Si 1.92 5.44 -1.44; Si 0.03 8.72 -1.44; Si 7.59 2.17 -1.44; Si 5.70 5.44 -1.44; Si 3.81 8.72 -1.44; Co 1.92 1.08 -0.68; Co 0.03 4.35 -0.68; Co -1.86 7.63 -0.68; Co 5.70 1.08 -0.68; Co 3.81 4.35 -0.68; Co 1.92 7.63 -0.68; Co 9.48 1.08 -0.68; Co 7.59 4.35 -0.68; Co 5.70 7.63 -0.68; Si 11.37 -0.01 0.00; Si 9.48 3.26 0.00; Si 7.59 6.54 0.00; Si 3.80 -0.01 0.00; Si 1.91 3.26 0.00; Si 0.02 6.54 0.00; Si 7.59 -0.01 0.00; Si 5.70 3.26 0.00; Si 3.80 6.54 0.00"}, "layers": [{"copies": 1, "per_nm²": 0.9, "each_further_copy_eV": {"rev-vdW-DF2": 2.45, "r²SCAN+rVV10": 2.48, "optB88-vdW": 2.53, "RPBE": 3.5, "range": "1.05 eV, 38% of their mean size (0.08 eV without RPBE)", "signs": "agree"}, "in_rev-vdW-DF2": {"copies_by_their_bonds": {"C to 1 Co; C to 1 Co and 1 Si; C to 1 Si": 1}, "bonds_to_the_slab_Å": {"C–Co": "2.11 to 2.15", "C–Si": "1.91 to 2.21"}, "mean_bader_charge_e": -0.85, "work_function_eV": 4.49, "largest_move_of_a_slab_atom_Å": 0.35, "structure_Å": "C -0.17 0.16 1.91; C -1.60 0.56 1.68; C -2.02 1.94 1.64"}}, {"copies": 2, "per_nm²": 1.8, "each_further_copy_eV": {"rev-vdW-DF2": 2.52, "r²SCAN+rVV10": 2.62, "optB88-vdW": 2.58, "RPBE": 3.63, "range": "1.11 eV, 39% of their mean size (0.10 eV without RPBE)", "signs": "agree"}, "mean_of_all_copies_eV": {"rev-vdW-DF2": 2.48, "r²SCAN+rVV10": 2.55, "optB88-vdW": 2.56, "RPBE": 3.56}, "in_rev-vdW-DF2": {"copies_by_their_bonds": {"C to 1 Co; C to 1 Co and 1 Si; C to 1 Si": 2}, "bonds_to_the_slab_Å": {"C–Co": "2.10 to 2.15", "C–Si": "1.91 to 2.22"}, "to_the_nearest_other_copy_Å": "3.82", "mean_bader_charge_e": -0.9, "work_function_eV": 4.04, "largest_move_of_a_slab_atom_Å": 0.35, "structure_Å": "C 5.55 3.49 1.89; C 4.11 3.83 1.66; C 3.64 5.20 1.63; C -3.54 6.57 1.89; C -2.52 7.65 1.65; C -1.10 7.36 1.63"}}, {"copies": 3, "per_nm²": 2.7, "each_further_copy_eV": {"rev-vdW-DF2": 2.7, "r²SCAN+rVV10": 2.93, "optB88-vdW": 2.7, "RPBE": 3.85, "range": "1.15 eV, 38% of their mean size (0.23 eV without RPBE)", "signs": "agree"}, "mean_of_all_copies_eV": {"rev-vdW-DF2": 2.56, "r²SCAN+rVV10": 2.68, "optB88-vdW": 2.61, "RPBE": 3.66}, "in_rev-vdW-DF2": {"copies_by_their_bonds": {"C to 1 Co; C to 1 Co and 1 Si; C to 1 Si": 2, "C to 1 Co; C to 1 Si (×2)": 1}, "bonds_to_the_slab_Å": {"C–Co": "2.08 to 2.14", "C–Si": "1.91 to 2.26"}, "to_the_nearest_other_copy_Å": "3.80 to 3.87", "mean_bader_charge_e": -1.06, "work_function_eV": 3.85, "largest_move_of_a_slab_atom_Å": 0.35, "structure_Å": "C -3.23 6.70 1.80; C -1.95 7.48 1.52; C -0.62 6.81 1.84; C 5.59 3.50 1.86; C 4.13 3.82 1.66; C 3.64 5.17 1.65; C 9.36 3.03 1.84; C 9.07 1.58 1.62; C 10.13 0.58 1.61"}}, {"copies": 4, "per_nm²": 3.6, "each_further_copy_eV": {"rev-vdW-DF2": 2.87, "r²SCAN+rVV10": 3.16, "optB88-vdW": 2.8, "RPBE": 4.23, "range": "1.43 eV, 44% of their mean size (0.36 eV without RPBE)", "signs": "agree"}, "mean_of_all_copies_eV": {"rev-vdW-DF2": 2.63, "r²SCAN+rVV10": 2.8, "optB88-vdW": 2.66, "RPBE": 3.8}, "in_rev-vdW-DF2": {"copies_by_their_bonds": {"C to 1 Co; C to 1 Si (×2)": 3, "C to 1 Co and 1 Si (×2); C to 1 Si": 1}, "bonds_to_the_slab_Å": {"C–Co": "2.10 to 2.13", "C–Si": "1.91 to 2.42"}, "to_the_nearest_other_copy_Å": "3.28 to 3.69", "mean_bader_charge_e": -1.25, "work_function_eV": 3.86, "largest_move_of_a_slab_atom_Å": 0.37, "structure_Å": "C 6.12 2.48 1.81; C 5.68 1.06 1.49; C 6.70 -0.05 1.77; C 10.90 0.38 1.82; C 9.74 1.33 1.51; C 9.92 2.82 1.75; C -0.62 6.47 1.77; C -1.83 7.36 1.52; C -3.22 6.79 1.80; C 3.61 6.42 1.86; C 4.00 4.99 1.68; C 3.04 3.91 1.62"}}, {"copies": 5, "per_nm²": 4.5, "mean_of_all_copies_eV": {"rev-vdW-DF2": 2.67, "r²SCAN+rVV10": 2.85, "optB88-vdW": 2.65, "RPBE": 3.77}, "in_rev-vdW-DF2": {"copies_by_their_bonds": {"C to 1 Si": 2, "C to 1 Si (×3)": 1, "C to 1 Co; C to 1 Si (×2)": 1, "C to 1 Si (×2)": 1}, "bonds_to_the_slab_Å": {"C–Co": "2.10", "C–Si": "1.90 to 2.08"}, "to_the_nearest_other_copy_Å": "3.34 to 3.72", "mean_bader_charge_e": -1.01, "work_function_eV": 3.93, "largest_move_of_a_slab_atom_Å": 0.97, "structure_Å": "C 2.39 2.70 1.82; C 1.71 1.95 2.91; C 1.07 2.48 3.96; C -1.77 9.04 1.93; C -2.86 8.30 2.63; C -2.70 7.47 3.67; C 6.07 3.39 1.65; C 6.18 4.94 1.64; C 4.76 5.59 1.67; C 2.44 9.03 1.82; C 3.67 9.89 1.52; C 5.06 9.30 1.75; C -1.57 3.35 1.89; C -1.37 4.75 2.02; C -0.12 5.43 1.88"}}, {"copies": 6, "per_nm²": 5.4, "mean_of_all_copies_eV": {"rev-vdW-DF2": 2.75, "r²SCAN+rVV10": 2.92, "optB88-vdW": 2.72, "RPBE": 3.87}, "in_rev-vdW-DF2": {"copies_by_their_bonds": {"C to 1 Si": 3, "C to 1 Co; C to 1 Si (×2)": 2, "C to 1 Si (×2)": 1}, "bonds_to_the_slab_Å": {"C–Co": "2.09 to 2.12", "C–Si": "1.90 to 2.08"}, "to_the_nearest_other_copy_Å": "3.25 to 3.50", "mean_bader_charge_e": -0.89, "work_function_eV": 3.93, "largest_move_of_a_slab_atom_Å": 0.89, "structure_Å": "C -1.06 9.68 4.07; C -1.92 9.35 3.10; C -1.57 8.61 1.86; C 6.19 9.30 1.78; C 5.50 8.71 2.96; C 5.01 9.39 4.01; C 7.84 0.17 1.86; C 8.20 1.55 1.99; C 9.50 2.09 1.80; C 3.19 6.52 1.73; C 1.72 6.80 1.44; C 0.67 5.75 1.74; C 5.09 2.69 1.70; C 3.72 3.30 1.43; C 2.48 2.45 1.70; C -4.04 5.87 1.85; C -3.07 5.23 2.78; C -3.40 4.49 3.85"}}, {"copies": 7, "per_nm²": 6.3, "mean_of_all_copies_eV": {"rev-vdW-DF2": 2.81, "r²SCAN+rVV10": 2.99, "optB88-vdW": 2.76, "RPBE": 3.95}, "in_rev-vdW-DF2": {"copies_by_their_bonds": {"C to 1 Si": 5, "C to 1 Co; C to 1 Si (×2)": 2}, "bonds_to_the_slab_Å": {"C–Co": "2.13 to 2.15", "C–Si": "1.90 to 1.97"}, "to_the_nearest_other_copy_Å": "3.16 to 3.42", "mean_bader_charge_e": -0.82, "work_function_eV": 4.17, "largest_move_of_a_slab_atom_Å": 0.93, "structure_Å": "C 0.51 7.69 1.65; C -0.87 8.27 1.41; C -1.03 9.75 1.72; C 3.92 7.10 1.77; C 4.66 6.51 2.92; C 5.04 7.18 4.01; C 0.86 -0.05 1.85; C 0.61 0.74 3.08; C 1.54 1.08 3.99; C 4.79 3.20 3.80; C 5.04 2.95 2.51; C 6.33 3.29 1.82; C 2.04 3.91 1.70; C 0.65 4.39 1.36; C -0.49 3.43 1.62; C 7.77 1.12 4.06; C 8.12 0.29 3.07; C 8.75 0.71 1.78; C -3.61 6.60 1.87; C -2.72 5.71 2.65; C -2.13 6.01 3.81"}}, {"copies": 9, "per_nm²": 8.1, "mean_of_all_copies_eV": {"rev-vdW-DF2": 2.97, "r²SCAN+rVV10": 3.18, "optB88-vdW": 2.88, "RPBE": 4.13}, "in_rev-vdW-DF2": {"copies_by_their_bonds": {"C to 1 Si": 9}, "bonds_to_the_slab_Å": {"C–Si": "1.92 to 1.94"}, "to_the_nearest_other_copy_Å": "3.22 to 3.26", "mean_bader_charge_e": -0.62, "work_function_eV": 4.28, "largest_move_of_a_slab_atom_Å": 0.99, "structure_Å": "C 4.60 0.03 1.80; C 4.24 0.91 2.96; C 4.75 0.77 4.19; C -1.22 3.13 1.83; C -1.61 3.90 3.04; C -1.01 3.79 4.23; C 0.68 6.41 1.83; C 0.28 7.17 3.04; C 0.88 7.07 4.23; C 1.18 0.68 1.80; C 0.26 0.51 2.97; C 0.70 0.29 4.22; C 6.49 3.31 1.80; C 6.13 4.18 2.96; C 6.64 4.05 4.19; C 4.96 7.24 1.80; C 4.05 7.06 2.97; C 4.48 6.84 4.22; C -2.97 6.58 1.80; C -3.32 7.46 2.96; C -2.81 7.32 4.19; C 8.24 -0.15 1.83; C 7.85 0.62 3.04; C 8.45 0.52 4.23; C 2.59 3.56 4.22; C 2.15 3.78 2.97; C 3.07 3.96 1.80"}}, {"copies": 10, "per_nm²": 9.0, "mean_of_all_copies_eV": {"rev-vdW-DF2": 3.68, "r²SCAN+rVV10": 3.97, "optB88-vdW": 3.61, "RPBE": 4.98}, "in_rev-vdW-DF2": {"copies_by_their_bonds": {"C to 1 Si": 8, "C to 1 Co (×2); C to 1 Co and 1 Si; H to 1 Co": 1, "C to 1 Co and 1 Si (×2); C to 1 Si": 1}, "bonds_to_the_slab_Å": {"C–Co": "2.01 to 2.32", "C–Si": "1.84 to 2.38", "H–Co": "1.64"}, "to_the_nearest_other_copy_Å": "2.82 to 3.04", "mean_bader_charge_e": -0.68, "work_function_eV": 4.0, "largest_move_of_a_slab_atom_Å": 0.97, "structure_Å": "C 5.55 4.29 2.34; C 6.10 3.73 3.60; C 6.84 4.38 4.51; C 3.97 6.83 1.89; C 3.51 6.19 3.16; C 4.14 6.19 4.35; C -0.23 6.32 4.42; C -0.49 5.95 3.16; C 0.41 5.93 1.96; C -0.97 3.03 1.99; C -1.63 3.03 3.33; C -1.41 2.18 4.35; C 8.83 0.59 1.68; C 7.93 1.65 1.40; C 6.45 1.79 1.24; C 0.41 -0.34 1.86; C -0.11 -0.78 3.20; C 0.72 -1.07 4.21; C 4.13 0.64 4.33; C 4.02 -0.10 3.22; C 3.69 0.47 1.87; C 0.87 8.82 2.12; C 1.59 8.59 3.40; C 1.77 9.51 4.36; C 1.63 3.41 4.33; C 1.80 2.73 3.20; C 2.36 3.26 1.92; C -3.11 4.99 1.35; C -3.56 6.42 1.59; C -2.46 7.41 1.36"}}], "denser_layers": "The search stopped once further copies bound over 3.5 eV more weakly than a lone one on PET-MAD. Beyond 9 in the cell further copies bind over 3.5 eV more weakly than a lone one in rev-vdW-DF2, so those rows are forced packings. A real layer may saturate well before that, or take up more by rebuilding the face further.", "whether_the_methods_agree_on_further_copies": {"margin_eV": 0.05, "on_each_member's_sign": {"agree": 4, "disagree": 0}, "on_each_pair's_order": {"agree": 6, "disagree": 0}}, "doubts": ["Some of these results are doubtful; see the notes after them."], "notes_on_the_results": {"doubts": ["With 5, 6, 7, 9, 10 in the cell, atoms of the slab move by up to 1.0 Å, which the listed structures don't show. So those energies include a lifting of atoms or a rebuilding of the face, which wasn't searched for itself. They can lie several eV a cell above the lowest, so no further copy's energy is listed between such a row and the next.", "With 5, 6, 7, 9 in the cell, the slab's top atoms have slid sideways together, by up to 0.9 Å. Whether a thicker slab would do so wasn't tested."]}, "run_times": ["a search for a fragment's layers with the learned potential PET-MAD (196 atoms): 9,457 s on 16 vCPUs (AMD EPYC).", "anneals by molecular dynamics, and relaxations with a learned potential, and not DFT, 9 runs (116 to 188 atoms): 96 to 138 s each on one shared H100.", "relaxations with a learned potential, and not DFT, 9 runs (116 to 188 atoms): 1 to 3 s each on one shared H100.", "rev-vdW-DF2 relaxation of a slab in our DFT code, 36 runs (108 to 188 atoms): 32 to 537 s each on 16 vCPUs (AMD EPYC, Intel Xeon).", "rev-vdW-DF2 single point on a slab in our DFT code, with a search for lower electronic states, 11 runs (108 to 188 atoms): 27 to 709 s each on 16 vCPUs (AMD EPYC).", "r²SCAN+rVV10 single point on a slab in our DFT code, with a search for lower electronic states, 10 runs (108 to 188 atoms): 159 to 352 s each on 16 vCPUs (AMD EPYC).", "optB88-vdW single point on a slab in our DFT code, with a search for lower electronic states, 10 runs (108 to 188 atoms): 43 to 111 s each on 16 vCPUs (AMD EPYC).", "RPBE single point on a slab in our DFT code, with a search for lower electronic states, 10 runs (108 to 188 atoms): 38 to 83 s each on 16 vCPUs (AMD EPYC)."]}